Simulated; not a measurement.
{"formula": "BaFe2(PO4)2", "space_group": "P1", "property": "dielectric response", "method": {"name": "r²SCAN+U (U = 2.5 eV on Fe) finite displacements for the vibrations and the Born charges, by forces and Berry phases, and HSE06 perturbation theory for the electronic permittivity, at 0 K, in its magnetic order", "program": "dft", "known_error": "In our tests of this method on magnetic insulators in which HSE06 gave a value, most of them with a U, the electronic permittivity was typically 5% from the measured one (12 crystals, whose mean errors reached 10%), and the static one typically 7% (15, many measured at room temperature, whose mean errors reached 21%)."}, "notes": ["Perturbation theory here doesn't take r²SCAN with spin, so the electronic permittivity is HSE06's, on the same structure.", "The indices and the reflectance, at normal incidence, hold well below the gap and above the vibrations, and the polarisability is by Clausius and Mossotti's relation. A single permittivity is a mean over directions, and the single index and the reflectance follow from the mean electronic permittivity. The principal indices are listed lowest first, and the birefringence is their spread.", "Tensors have x along a and y in the plane of a and b, and a Born tensor is that of the atom at its site's listed position, with a row for each direction of the field. An element's sites are numbered in the structure's order.", "The listed frequencies are harmonic, at Γ and transverse, with each degenerate set given once. Stability away from Γ wasn't calculated.", "The static permittivity is for a cell that keeps its shape, so it leaves out any part from a piezoelectric strain.", "The remaining notes are on the crystal's structure and ground state.", "In our tests on oxides, the gap in r²SCAN with a U missed measured ones by 0.5 eV on average, and was about as often too wide as too narrow.", "r²SCAN+U can choose the wrong magnetic order, or give one to a crystal that really has none.", "With a U, an order of the d orbitals can distort a crystal far more than it really does."], "structure": {"cell": {"a": 4.882, "b": 4.886, "c": 8.27, "alpha": 73.25, "beta": 73.7, "gamma": 60.16}, "sites": [["Ba", "1a", 0, 0, 0], ["Fe", "1a", 0.1728, 0.1665, 0.4898], ["Fe", "1a", 0.8265, 0.8405, 0.5106], ["P", "1a", 0.4232, 0.4301, 0.7279], ["P", "1a", 0.5822, 0.5793, 0.2728], ["O", "1a", 0.1552, 0.4438, 0.6528], ["O", "1a", 0.2579, 0.853, 0.3394], ["O", "1a", 0.3497, 0.3614, 0.9215], ["O", "1a", 0.4347, 0.7568, 0.6679], ["O", "1a", 0.5769, 0.2495, 0.3419], ["O", "1a", 0.6369, 0.6411, 0.0791], ["O", "1a", 0.7536, 0.1609, 0.665], ["O", "1a", 0.8579, 0.5733, 0.3352]], "relaxed_in": "r²SCAN+U (U = 2.5 eV on Fe)", "starting_structure": "a calculated one from the Materials Project"}, "values": {"static_permittivity": 9.97, "electronic_permittivity": 3.13, "ionic_permittivity": 6.84, "refractive_index": 1.77, "principal_refractive_indices": [1.721, 1.779, 1.806], "birefringence": 0.085, "reflectance_below_the_gap": 0.077, "electronic_polarisability_Å3_per_formula_unit": 16.0, "static_permittivity_tensor": [[9.98, -0.22, -0.01], [-0.22, 10.1, 0], [-0.01, 0, 9.8]], "electronic_permittivity_tensor": [[3.26, 0, 0.01], [0, 3.17, 0], [0.01, 0, 2.96]], "born_charges_e": [{"site": "Ba", "mean": 2.77, "tensor": [[2.75, 0.01, 0.02], [-0.02, 2.74, 0], [0, 0, 2.82]]}, {"site": "Fe1", "mean": 2.31, "tensor": [[2.36, 0.26, 0.01], [0.37, 2.56, 0.16], [0.05, 0.13, 2.01]]}, {"site": "Fe2", "mean": 2.35, "tensor": [[2.42, -0.29, 0.07], [-0.39, 2.61, -0.13], [0.08, -0.12, 2.01]]}, {"site": "P1", "mean": 3.58, "tensor": [[3.64, -0.04, 0.04], [-0.02, 3.54, -0.01], [0, -0.01, 3.55]]}, {"site": "P2", "mean": 3.57, "tensor": [[3.48, 0, 0.01], [0.04, 3.68, -0.01], [-0.01, 0.01, 3.56]]}, {"site": "O1", "mean": -1.93, "tensor": [[-2.55, -0.02, -0.73], [-0.04, -1.66, 0.04], [-0.64, 0.06, -1.57]]}, {"site": "O2", "mean": -1.83, "tensor": [[-1.7, 0.49, 0.23], [0.43, -2.21, -0.62], [0.18, -0.57, -1.57]]}, {"site": "O3", "mean": -1.74, "tensor": [[-1.47, -0.02, 0.04], [-0.01, -1.49, 0.01], [0.08, 0.02, -2.27]]}, {"site": "O4", "mean": -1.82, "tensor": [[-1.66, -0.37, 0.36], [-0.43, -2.25, 0.49], [0.33, 0.41, -1.55]]}, {"site": "O5", "mean": -1.85, "tensor": [[-1.64, -0.44, 0.35], [-0.38, -2.32, 0.58], [0.29, 0.5, -1.58]]}, {"site": "O6", "mean": -1.74, "tensor": [[-1.47, 0, -0.02], [0.02, -1.48, -0.01], [-0.04, -0.01, -2.27]]}, {"site": "O7", "mean": -1.83, "tensor": [[-1.77, 0.48, 0.26], [0.51, -2.13, -0.56], [0.21, -0.49, -1.57]]}, {"site": "O8", "mean": -1.84, "tensor": [[-2.38, -0.06, -0.64], [-0.08, -1.59, 0.04], [-0.54, 0.07, -1.56]]}], "infrared_active_frequencies_cm-1": [83, 84, 98, 133, 151, 162, 172, 181, 187, 190, 229, 237, 248, 254, 264, 308, 349, 384, 418, 428, 438, 451, 509, 557, 574, 582, 586, 591, 914, 931, 938, 946, 947, 956, 1088, 1168], "permittivity_that_each_adds": [0.56, 0.73, 1.65, 0.1, 0.0, 0.05, 0.11, 0.04, 0.2, 0.2, 0.88, 0.09, 0.83, 0.07, 0.01, 0.31, 0.0, 0.0, 0.0, 0.0, 0.01, 0.03, 0.12, 0.0, 0.09, 0.09, 0.01, 0.0, 0.12, 0.09, 0.12, 0.02, 0.05, 0.11, 0.13, 0.0], "other_optical_frequencies_cm-1": [], "highest_polar_longitudinal_frequency_cm-1": 1171}, "ground_state": {"method": "r²SCAN+U", "program": "dft", "energy_above_hull_meV_per_atom": 0, "magnetic_order": "antiferromagnetic"}, "notes_on_the_results": {"notes": ["Of the 6.84 that the ions add to the mean permittivity, 1.65 comes from the vibration at 98 cm⁻¹ (kinetic energy 67% Ba and 20% O), 0.88 from that at 229 cm⁻¹ (51% Fe and 40% O) and 0.83 from that at 248 cm⁻¹ (57% Fe and 35% O). The lowest vibration that adds 0.1 or more is at 83 cm⁻¹ (66% Ba, 17% Fe and 13% O), and adds 0.56. The polar vibrations' mean frequency, weighted by what each adds and taken over inverse squares, is 128 cm⁻¹.", "The lowest optical vibration's kinetic energy is 66% Ba, 17% Fe and 13% O, and the highest one's 56% O and 44% P.", "For comparison, the crystal was relaxed again and calculated wholly in PBEsol, with a U of 3.5 eV on Fe. Its volume there is 1.3% smaller. Its gap on the k-mesh is then 2.81 eV. That gives a mean electronic permittivity of 3.50 and a static one of 11.5, with the lowest vibration at 78 cm⁻¹. That relaxation, and any run in PBEsol with phonons or Berry phases, count in this record's times, but not in its values.", "The remaining notes are on the crystal's structure and ground state.", "The crystal's relaxation began in space group P-1 with 13 atoms in the primitive cell, and didn't keep that symmetry."]}, "run_times": {"this_property": ["r²SCAN+U finite-difference Γ-point phonons with their ground state (26 atoms, 36 k-points, spin-polarised): 41 min on 16 vCPUs (AMD EPYC).", "r²SCAN+U single point with Berry-phase polarisation, 79 runs (26 atoms, 45 k-points, spin-polarised): 19 to 93 s each on 16 vCPUs, summing to 39 min.", "HSE06 single point (26 atoms, 12 k-points, spin-polarised): 6.5 min on 16 vCPUs (AMD EPYC).", "HSE06 DFPT permittivity and Born charges with their ground state (26 atoms, 12 k-points, further k-points of its own for the field's response, spin-polarised): 5.0 min on 32 vCPUs (Intel Xeon).", "PBEsol+U single point, 2 runs (26 atoms, 36 k-points, spin-polarised): 13 to 26 s each on 16 vCPUs (AMD EPYC).", "PBEsol+U search for the lowest filling of the orbitals (26 atoms, 12 k-points, spin-polarised, light settings): 44 s on 4 vCPUs (AMD EPYC).", "PBEsol+U relaxation, 2 runs (26 atoms, spin-polarised): 34 s (36 k-points, 8 steps) and 61 s (128 k-points, 2 steps) on 16 vCPUs (AMD EPYC).", "PBEsol+U single point with band energies, 2 runs (26 atoms, 128 k-points, spin-polarised): 47 s (bands at 32 k-points) and 93 s (bands at 136 k-points) on 16 vCPUs (AMD EPYC).", "PBEsol+U DFPT Γ-point phonons, permittivity and Born charges with their ground state (26 atoms, 54 k-points, 96-point k-mesh for the field's response in a reduced basis, spin-polarised): 1.8 h on 16 vCPUs (AMD EPYC).", "Together these used 55 vCPU-hours."]}}